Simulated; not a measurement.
{"formula": "UFe2P2", "space_group": "I4/mmm", "property": "optical response and colour of a metal", "method": {"name": "r²SCAN", "program": "dft", "known_error": "In our tests on 21 metals, its reflectance near 633 nm missed the measured one by 4 percentage points in the median, but by 19 to 28 in copper, TiN and AuAl₂, and in an earlier test by 38 in VN."}, "notes": ["The spectrum is that of independent particles, without local fields or spin–orbit coupling. The free electrons' damping isn't calculated, but taken as 0.1 eV. The transitions between bands are smeared by 0.1 eV, and their lifetimes, which would smooth peaks and dips, are left out.", "A reflectance is a flat surface's at normal incidence, and the colour is that of its mirror reflection in daylight. They and ε are means over polarisations. The film is free-standing and has that mean ε, and the sunlight is AM1.5G. The sphere is far smaller than the wavelength, and a value for a range is a mean over photon energy.", "These are the figures of the magnetic order that is given, and can change much with that order. The plasma energy and colour can be far off if the moments are false. Correlation, which makes the electrons of a narrow f band heavier, is left out, so the real plasma energies are probably lower. r²SCAN misplaces the f levels of uranium, so the transitions from or to them are unreliable.", "The lowest plasmon is taken as the first energy at which ε₁ rises through zero with an ε₂ under 2, or under 5 if that zero is sharp. The strongest peak of energy loss can lie far higher. Over 8 eV ε₁ often grazes zero, so the plasmon can be many eV wide, and another zero could have counted. Its energy hasn't been tested against measurement.", "The remaining notes are on the crystal's structure and ground state.", "A partly filled 5f shell has several states in r²SCAN, and a calculation can end in one that is up to 0.1 eV per atom above the lowest, with another gap and another ranking of the magnetic orders. In our tests, r²SCAN's volumes for metals with moments on uranium ran from 4% too small to 7% too large.", "DFT can miss strong correlation in the 5f bands of uranium, so the real states at the Fermi level may be quite different.", "In square sheets of Fe in tetrahedra, r²SCAN gives moments that are too large, and often a gap. Real crystals with such sheets are mostly metals, with smaller moments or, as in FeSe and LiFeAs, no magnetic order.", "r²SCAN can give a metal moments that are too large, or that the real one lacks, and can choose the wrong order."], "caution": "The crystal's structure or ground state is in some doubt; see the notes after the results.", "structure": {"cell": {"a": 3.948, "c": 9.141}, "sites": [["U", "2a", 0, 0, 0], ["Fe", "4d", 0, 0.5, 0.25], ["P", "4e", 0, 0, 0.3714]], "relaxed_in": "r²SCAN", "starting_structure": "a calculated one from the Materials Project"}, "values": {"unscreened_plasma_energy_of_free_electrons_eV": 3.53, "least_unscreened_plasma_energy_over_polarisations_eV": 3.29, "polarisation_of_plasmon_and_onset": "along c", "lowest_plasmon_eV": 18.47, "interband_onset_eV": null, "reflectance_percent": {"450 nm": 43, "550 nm": 50, "633 nm": 53, "650 nm": 54}, "permittivity_at_633_nm": {"ε1": 1.6, "ε2": 20}, "interband_ε2": {"0.5 eV": 26, "0.75 eV": 29, "1 eV": 27, "1.25 eV": 30, "1.5 eV": 26, "2 eV": 19, "3 eV": 10, "5 eV": 10}, "colour_CIELAB": {"L*": 76, "a*": 0, "b*": 8, "C*": 8}, "sunlight_absorbed_by_an_opaque_piece_percent": 48, "daylight_through_a_10_nm_film_percent": 27, "width_of_hyperbolic_range_eV": 0.0, "absorption_of_a_small_sphere_in_water_um2_per_um3": {"400 to 700 nm": 16, "700 to 1350 nm": 4.7}, "mean_interband_ε2_from_800_to_2500_nm": 28}, "ground_state": {"method": "r²SCAN", "program": "dft", "energy_above_hull_meV_per_atom": 0, "magnetic_order": "ferrimagnetic"}, "notes_on_the_results": {"notes": ["The free electrons' plasma energy is 3.53 eV (3.3 across c and 4.0 along c). The plasmon is given for light polarised along c, where the crystal conducts best. That polarisation's ε₁ first rises through zero at 0.59 eV, but with an ε₂ of 33 that is too damped to count as a plasmon. The lowest zero that is sharp, or has little loss, is the plasmon at 18.47 eV.", "Up to 8 eV, the mean ε₂ of the transitions between bands has a local peak of 12 at 6.9 eV. For light polarised along c, the ε₂ of the transitions between bands is already over 1 at 0.3 eV, the lowest energy that is looked at, so no onset is given. A clear window, in which it stays under 1 just above the plasmon, is looked for only where the plasmon lies under 5 eV.", "At 633 nm, by axis, ε is 3.5 + 22i across c and −2.3 + 17i along c.", "Between 0.5 and 5 eV, a small sphere of it in water absorbs with its most prominent peak at 3.36 eV, where its cross-section for each volume is 26 μm² per μm³ and ε is 2.2 + 9.0i for the polarisation that absorbs most. By 5 eV that cross-section has risen further, to 32. The sphere's plasmon needs ε₁ near −3.5 and a small ε₂.", "From 1.32 eV to 2.40 eV, ε₁ is negative for one polarisation and positive for another. But to count as hyperbolic it has to be larger in size than ε₂ in both, and no such range is 0.05 eV wide. Within that stretch it comes nearest at 1.80 eV, where ε is 6.5 + 22i across c and −5.5 + 21i along c.", "The remaining notes are on the crystal's structure and ground state.", "The ground state's moments on uranium are the spins alone, without the orbital moments that spin–orbit coupling brings. The real moments on uranium, and their order, may be quite different, and in many such metals they vanish."]}, "run_times": {"this_property": ["r²SCAN single point with independent-particle optics (5 atoms, 1,200 k-points, 45 empty bands, spin-polarised): 18 min on 4 vCPUs (AMD EPYC)."]}}